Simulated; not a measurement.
{"formula": "TaAl3", "space_group": "Pmmn", "property": "relaxed structure and formation energy", "method": {"name": "r²SCAN", "program": "dft", "known_error": "On alloys and other crystals with few anions or none in our tests, it missed measured formation enthalpies by 0.05 eV per atom and volumes by 1.5% on average. Its competing phases and elements may have used any of our builds. Put on one zero, their energies agreed within 0.13 meV per atom in nine of ten, but about one magnetic run in fifty ended in another state."}, "notes": ["A learned potential took the relaxation's first steps, and DFT finished it. No distortion of lower symmetry was looked for, except any that an order of spins or orbitals brings, so the crystal may be unstable against one.", "The values with spin–orbit coupling rest on a further run, with no atom moved. All the others leave it out.", "The hull is built from a list of measured and predicted phases of these elements, in the same method. Most of those were relaxed by a learned potential and then loosely by DFT, which in a few left the potential's cell as it was.", "In our tests the cohesive energies of 22 transition metals missed by 0.4 eV per atom on average, and a compound carries its elements' errors in proportion.", "A label such as Ta1 counts that element's sites, in the structure's order.", "The formation energy is relative to bcc Ta and fcc Al."], "caution": "Some of these results are doubtful; see the notes after them.", "structure": {"origin_choice": 2, "cell": {"a": 5.399, "b": 13.81, "c": 5.044}, "sites": [["Ta", "2a", 0.25, 0.25, 0.0806], ["Ta", "4e", 0.25, 0.5819, 0.6444], ["Al", "2b", 0.25, 0.75, 0.9395], ["Al", "4e", 0.25, 0.0831, 0.36], ["Al", "4f", 0.0006, 0.25, 0.5649], ["Al", "8g", 0.0009, 0.583, 0.1438]], "relaxed_in": "r²SCAN", "before_relaxation": {"source": "a calculated one from the Alexandria database", "space_group": "Pmmn", "origin_choice": 2, "cell": {"a": 5.428, "b": 13.911, "c": 5.074}, "sites": [["Ta", "2a", 0.25, 0.25, 0.0808], ["Ta", "4e", 0.25, 0.5818, 0.6438], ["Al", "2b", 0.25, 0.75, 0.937], ["Al", "4e", 0.25, 0.0835, 0.3614], ["Al", "4f", 0.0004, 0.25, 0.5662], ["Al", "8g", 0.001, 0.5828, 0.1432]]}}, "values": {"formation_energy_eV_per_atom": -0.335, "energy_above_hull_meV_per_atom": 34, "cohesive_energy_eV_per_atom": 5.02, "band_gap_eV": 0.0, "states_at_fermi_level_per_eV_per_atom": 0.05, "unenhanced_sommerfeld_coefficient_mJ_per_K2_per_mol_of_atoms": 0.11, "density_g_per_cm3": 6.94, "volume_Å3_per_atom": 15.67, "magnetic_order": "none", "formation_energy_with_spin_orbit_eV_per_atom": -0.33, "band_gap_with_spin_orbit_eV": 0.0, "states_at_fermi_level_with_spin_orbit_per_eV_per_atom": 0.04, "dimensions_of_bonding": 3, "is_polar": false, "nearest_neighbours_Å": {"Al–Al": 2.69, "Ta–Al": 2.69}, "neighbours": {"Ta1": "12 Al at 2.70 to 2.93 Å [anticuboctahedron]", "Ta2": "12 Al at 2.69 to 2.89 Å [cuboctahedron]", "Al1": "4 Ta (2 at 2.70 and 2 at 2.76 Å) and 8 Al (2 at 2.84, 4 at 2.86 and 2 at 2.88 Å) [anticuboctahedron]", "Al2": "4 Ta (1 at 2.69 and 3 at 2.70 Å) and 8 Al at 2.85 to 2.88 Å [cuboctahedron]", "Al3": "8 Al at 2.69 to 2.88 Å and 4 Ta (1 at 2.79, 2 at 2.89 and 1 at 2.93 Å) [anticuboctahedron]", "Al4": "8 Al at 2.69 to 2.88 Å and 4 Ta (3 at 2.86 and 1 at 2.90 Å) [cuboctahedron]"}, "shortest_distances_of_other_pairs_Å": {"Ta–Ta": 3.81}, "lowest_mixture_of_other_formulas": [{"formula": "TaAl2", "space_group": "Pnma", "share_of_atoms": 0.5, "formation_energy_eV_per_atom": -0.315, "structure_is_from": "Alexandria"}, {"formula": "TaAl5", "space_group": "P6_322", "share_of_atoms": 0.5, "formation_energy_eV_per_atom": -0.185, "structure_is_from": "Alexandria"}], "energy_above_that_mixture_meV_per_atom": -85}, "measured": ["Measured on TaAl3 (I4/mmm): band gap 0 eV (metallic, no gap).", "Measured on Al3Ta (DO22, I4/mmm): cohesive energy 4.79 eV per atom (derived from heat of formation).", "Measured on Al3Ta (I4/mmm): density 7.02 g/cm³ (given as specific gravity).", "Measured on TaAl3 (I4/mmm): density 7.02 g/cm³ (298 K).", "Measured on TaAl3 (I4/mmm): formation enthalpy -26.1 kcal/mol (298 K).", "Measured on TaAl3 (I4/mmm): formation enthalpy -95.3 kJ/mol (298 K, Knudsen effusion mass spectrometry).", "Measured on TaAl3 (I4/mmm): volume 15.75 Å³/atom (293 K, diffraction)."], "notes_on_the_results": {"notes": ["The states at the Fermi level are averaged over about 0.1 eV. Its bands overlap so little that this average may be what gives it most of them, so they and the Sommerfeld coefficient are only rough.", "The crystal lies 34 meV per atom above another structure of this formula, a measured one (COD 4312726) in space group I4/mmm. That structure has a formation energy of −0.369 eV per atom and 15.6 Å³ per atom, and is listed with 4 atoms in its primitive cell. On its own mesh of k-points, that structure's gap is zero in r²SCAN.", "No moments survive from a start with parallel spins.", "It has no gap, as the valence and conduction bands overlap, by at least 0.07 eV.", "With spin–orbit coupling it has no gap, as the valence and conduction bands touch. Without it there is none, as they overlap by at least 0.07 eV.", "Its bands, in r²SCAN, touch or overlap only slightly, and that functional can close a real gap."]}, "run_times": {"relaxation_and_ground_state": ["The learned potential PET-MAD, first guess at the structure, which DFT may not use (24 atoms): 10 s on 4 vCPUs (Intel Xeon).", "r²SCAN single point, 2 runs (24 atoms): 15 s (100 k-points, light settings) and 19 s (36 k-points, spin-polarised) on 4 vCPUs.", "r²SCAN single point, 3 runs (24 atoms): from 8 s (128 k-points) to 9 s (100 k-points, spin-polarised, light settings) on 16 vCPUs (AMD EPYC), summing to 25 s.", "r²SCAN relaxation (24 atoms, 100 k-points, 5 steps): 15 s on 16 vCPUs (AMD EPYC).", "r²SCAN single point with band energies, 4 runs (24 atoms, 120 k-points): from 9 s (bands at 20 k-points) to 20 s (bands at 393 k-points) on 16 vCPUs (AMD EPYC), summing to 58 s.", "r²SCAN single point with density of states (24 atoms, 64 k-points, 512-point k-mesh for the density of states): 31 s on 16 vCPUs (Intel Xeon).", "r²SCAN+SOC single point with density of states (24 atoms, 64 k-points, 512-point k-mesh for the density of states): 5.7 min on 16 vCPUs (AMD EPYC).", "r²SCAN+SOC single point with band energies (24 atoms, 64 k-points, bands at 15 k-points): 20 s on 16 vCPUs (AMD EPYC).", "Together these used 2.2 vCPU-hours."]}}